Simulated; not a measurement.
{"formula": "Na7Al3O8", "space_group": "P-1", "property": "effective masses", "method": {"name": "r²SCAN without spin–orbit coupling or phonons, as the bare bands' conductivity masses, averaged over each edge's carriers at 300 K", "program": "The DFT code and BoltzTraP2 26.3.1", "known_error": "We have no test on bands as narrow as its holes', whose masses depend strongly on the functional, and whose real carriers often hop as small polarons, while in our tests the electrons' masses of 12 semiconductors were 8% off HSE06's."}, "notes": ["A carrier's mass is the harmonic mean over directions.", "The distance to the next band is the least at one k-point, among the states within 0.1 eV of the edge.", "A density-of-states mass gives the effective density of states at 300 K, and can lie under the conductivity mass where a band isn't parabolic.", "Values are capped at 50 mₑ. A heavier mass is only rough, and the interpolation's noise can make it far too light.", "Coordinates of k are in the reciprocal axes of the conventional cell.", "The remaining notes are on the crystal's structure and ground state.", "The gap in r²SCAN is typically 20 to 30% too narrow, by our tests."], "values": {"electron_mass_mₑ": 0.44, "electron_masses_by_direction_mₑ": {"at 23° from the normal to the ac plane": 0.43, "at 9° from [011]": 0.44, "at 9° from a": 0.46}, "electron_density_of_states_mass_mₑ": 0.44, "effective_density_of_conduction_states_at_300_K_per_cm3": 7.3e+18, "conduction_bottom_at": "Γ", "distance_to_the_next_conduction_band_eV": 1.51, "hole_mass_mₑ": 24, "hole_masses_by_direction_mₑ": {"at 6° from the normal to the bc plane": 11, "at 4° from [011]": "over 50", "at 23° from [01−1]": "over 50"}, "hole_density_of_states_mass_mₑ": 17, "effective_density_of_valence_states_at_300_K_per_cm3": 1.7e+21, "valence_top_at": "zone-boundary point k = (0, 0.5, 0)", "distance_to_the_next_valence_band_eV": 0.0}, "structure": {"cell": {"a": 5.837, "b": 7.928, "c": 11.265, "alpha": 69.42, "beta": 89.61, "gamma": 70.98}, "sites": [["Na", "2i", 0.0268, 0.209, 0.2285], ["Na", "2i", 0.0507, 0.1925, 0.7387], ["Na", "2i", 0.1264, 0.5879, 0.0564], ["Na", "2i", 0.16, 0.5978, 0.5498], ["Na", "2i", 0.2243, 0.0187, 0.0507], ["Na", "2i", 0.2436, 0.9898, 0.5561], ["Na", "2i", 0.3504, 0.4002, 0.8318], ["Al", "2i", 0.3337, 0.404, 0.3418], ["Al", "2i", 0.4324, 0.8004, 0.3633], ["Al", "2i", 0.4576, 0.8247, 0.8551], ["O", "2i", 0.0345, 0.4901, 0.2694], ["O", "2i", 0.14, 0.9072, 0.3947], ["O", "2i", 0.1774, 0.8671, 0.9179], ["O", "2i", 0.279, 0.3011, 0.0353], ["O", "2i", 0.3433, 0.2652, 0.5063], ["O", "2i", 0.4321, 0.5939, 0.3374], ["O", "2i", 0.4496, 0.7181, 0.7389], ["O", "2i", 0.477, 0.0596, 0.7749]], "relaxed_in": "r²SCAN", "starting_structure": "a measured one from the Crystallography Open Database"}, "ground_state": {"method": "r²SCAN", "program": "dft", "energy_above_hull_meV_per_atom": 0, "magnetic_order": "none"}, "notes_on_the_results": {"notes": ["Holes, whose edge lies at the zone-boundary point k = (0, 0.5, 0): 10.6 mₑ at 6° from the normal to the bc plane, 66 at 4° from [011] and 73 at 23° from [01−1], with a harmonic mean of 24.3. Their density-of-states mass, with all bands and valleys, is 16.9 mₑ. At the edge's own wavevector, the next band lies 0.08 eV lower. Among the states within 0.1 eV of the edge, that vertical distance falls to zero."]}, "run_times": {"this_property": ["r²SCAN single point with band energies, 5 runs (36 atoms, 24 k-points): from 20 s (bands at 61 k-points) to 36 s (bands at 256 k-points) on 16 vCPUs (AMD EPYC), summing to 2.5 min.", "BoltzTraP2, band interpolation and Boltzmann transport (36 atoms, 10 bands, 481 irreducible k-points): 9 s on 4 vCPUs (AMD EPYC).", "Together these used 40 vCPU-minutes."]}}